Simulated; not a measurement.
{"formula": "PrPt4B", "space_group": "P6/mmm", "property": "surface energy and work function", "of": {"face": "(0 0 0 1)", "terminations": ["3 Pt, with PrB2 at 1.53 Å beneath it as cut", "PrPt2, with 3 Pt at 2.30 Å beneath it as cut"]}, "method": {"name": "r²SCAN on a slab", "program": "our DFT code", "known_error": "In our r²SCAN tests, work functions were 0.2 eV too low on average and up to 0.7 (37 faces of 16 crystals), and five elements' mean surface energies within 21% of measurement; compounds' are untested."}, "notes": ["The surface stress is rough: in our test on one face of a metal, it went from 0.8 to 1.9 N/m with the mesh and the thickness.", "The cut breaks 23.1 Pr–Pt (3.58 Å), 23.1 Pt–Pt (2.79 Å) and 3.8 Pr–Pr (3.83 Å) bonds per nm², for the two new faces together.", "The slab's two sides differ, so its energy and stress are their means, and any pair of numbers is in the order of the terminations.", "The slab is bare and stoichiometric. A learned potential (PET-OMat) chose its cut and starting positions, from which r²SCAN relaxed it, with its middle held. A reconstruction may have been missed, and no other thickness was tried.", "The values leave out spin–orbit coupling.", "The remaining notes are on the crystal's structure and ground state.", "Pr is calculated as trivalent, with its 4f electrons held in the core, so their moment and levels are left out. Its PAW file is pslibrary's, regenerated with an added f projector that was set by agreement with VASP.", "The ground state's values with spin–orbit coupling are our DFT code's without it, plus the changes that VASP finds in r²SCAN, since our DFT code can't add it with our PAW files that hold 4f electrons in the core."], "values": {"mean_surface_energy_J_per_m2": 1.57, "work_function_eV": [5.26, 4.42], "mean_tensile_surface_stress_averaged_over_directions_N_per_m": 2.1, "outer_atoms_move_out_from_slab_middle_A": [{"Pt": -0.02}, {"Pr": -0.07, "Pt": 0.0}]}, "structure": {"cell": {"a": 5.48, "c": 7.656}, "sites": [["Pr", "1a", 0, 0, 0], ["Pr", "1b", 0, 0, 0.5], ["Pt", "2c", "1/3", "2/3", 0], ["Pt", "6i", 0.5, 0, 0.3002], ["B", "2d", "1/3", "2/3", 0.5]], "relaxed_in": "r²SCAN", "starting_structure": "a calculated one from the Materials Project", "slab": {"atoms": 24, "thickness_A": 15.3, "surface_cell": {"a": 5.48, "b": 5.48, "gamma": 120.0}}}, "ground_state": {"method": "r²SCAN", "program": "our DFT code", "energy_above_hull_meV_per_atom": 3, "magnetic_order_without_4f_moments": "none"}, "run_times": {"this_property": ["The learned potential PET-OMat, first guess at the structure, which DFT may not use (12 atoms): 9 s on 4 vCPUs (AMD EPYC).", "The learned potential PET-OMat, screening and relaxations of candidate slabs, 3 runs (at most 112 atoms): from 58 s (1 face) to 2.6 min (12 faces) on 16 vCPUs, summing to 4.7 min.", "Our DFT code, r²SCAN relaxation in a fixed cell, 4 runs (cell with vacuum): from 20 s (24 atoms, 49 k-points, 4 steps) to 2.6 min (72 atoms, 14 k-points, 7 steps) on 16 vCPUs (AMD EPYC), summing to 5.1 min.", "Our DFT code, r²SCAN single point, 6 runs: from 17 s (24 atoms, 100 k-points, cell with vacuum) to 1.9 min (36 atoms, 60 k-points, cell with vacuum) on 16 vCPUs (AMD EPYC), summing to 6.7 min.", "Our DFT code, r²SCAN single point, 2 runs (12 atoms): 33 s (900 k-points) and 3.4 min (1,020 k-points) on 4 vCPUs (Intel Xeon).", "Together these used 4.7 vCPU-hours.", "These runs were for 4 cuts of its faces together."]}}